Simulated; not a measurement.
{"formula": "CaMo2O5(SeO3)2", "space_group": "P-1", "property": "relaxed structure and formation energy", "method": {"name": "r²SCAN+rVV10", "program": "dft", "known_error": "On layered crystals in our tests, it missed measured formation enthalpies by 0.08 eV per atom and volumes by 1.9% on average. Its competing phases and elements may have used any of our builds. Put on one zero, their energies agreed within 0.13 meV per atom in nine of ten, but about one magnetic run in fifty ended in another state."}, "notes": ["A learned potential took the relaxation's first steps, and DFT finished it. No distortion of lower symmetry was looked for, except any that an order of spins or orbitals brings, so the crystal may be unstable against one.", "The hull is built from a list of measured and predicted phases of these elements, in the same method. Most of those were relaxed by a learned potential and then loosely by DFT, which in a few left the potential's cell as it was.", "In our tests the cohesive energies of 22 transition metals missed by 0.4 eV per atom on average, and a compound carries its elements' errors in proportion.", "A label such as Mo1 counts that element's sites, in the structure's order.", "The formation energy is relative to fcc Ca, bcc Mo, trigonal Se and O₂ molecules.", "Our list of phases has no other structure of this formula, so none was compared.", "The gap in r²SCAN+rVV10 is typically 20 to 30% too narrow, by our tests."], "structure": {"cell": {"a": 7.937, "b": 7.759, "c": 8.572, "alpha": 66.21, "beta": 84.49, "gamma": 67.46}, "sites": [["Ca", "2i", 0.2282, 0.066, 0.4782], ["Mo", "2i", 0.03, 0.7799, 0.942], ["Mo", "2i", 0.3732, 0.2267, 0.7957], ["Se", "2i", 0.2248, 0.7348, 0.3265], ["Se", "2i", 0.4519, 0.7434, 0.847], ["O", "2i", 0.0485, 0.2547, 0.218], ["O", "2i", 0.0942, 0.8267, 0.4592], ["O", "2i", 0.0985, 0.894, 0.1304], ["O", "2i", 0.1697, 0.2328, 0.9233], ["O", "2i", 0.1985, 0.5547, 0.0613], ["O", "2i", 0.2175, 0.8784, 0.7916], ["O", "2i", 0.2684, 0.2691, 0.6098], ["O", "2i", 0.3721, 0.8607, 0.2994], ["O", "2i", 0.3919, 0.45, 0.7667], ["O", "2i", 0.4772, 0.9003, 0.9352], ["O", "2i", 0.4815, 0.1656, 0.3484]], "relaxed_in": "r²SCAN+rVV10", "before_relaxation": {"source": "a guess, made by putting other elements into another crystal's structure, and relaxing or resizing it with learned potentials", "space_group": "P-1", "cell": {"a": 7.963, "b": 7.969, "c": 8.613, "alpha": 66.59, "beta": 84.47, "gamma": 68.15}, "sites": [["Ca", "2i", 0.2299, 0.0618, 0.4789], ["Mo", "2i", 0.0275, 0.783, 0.942], ["Mo", "2i", 0.3762, 0.22, 0.7974], ["Se", "2i", 0.2184, 0.7449, 0.3228], ["Se", "2i", 0.4531, 0.7473, 0.848], ["O", "2i", 0.0522, 0.2465, 0.2195], ["O", "2i", 0.0911, 0.8356, 0.4559], ["O", "2i", 0.095, 0.8972, 0.1292], ["O", "2i", 0.1736, 0.2272, 0.9253], ["O", "2i", 0.1871, 0.5631, 0.0615], ["O", "2i", 0.2207, 0.8708, 0.7947], ["O", "2i", 0.2741, 0.2528, 0.6148], ["O", "2i", 0.3698, 0.8641, 0.2966], ["O", "2i", 0.3919, 0.4387, 0.7667], ["O", "2i", 0.4757, 0.9003, 0.9374], ["O", "2i", 0.4821, 0.1627, 0.347]]}}, "values": {"formation_energy_eV_per_atom": -1.865, "energy_above_hull_meV_per_atom": 2, "cohesive_energy_eV_per_atom": 5.05, "band_gap_eV": 2.75, "gap_is_direct": false, "least_direct_gap_eV": 2.82, "density_g_per_cm3": 4.22, "volume_Å3_per_atom": 13.91, "magnetic_order": "none", "dimensions_of_bonding": 2, "is_polar": false, "nearest_neighbours_Å": {"Se–O": 1.66, "Mo–O": 1.71, "Ca–O": 2.35}, "neighbours": {"Ca": "8 O at 2.35 to 2.54 Å", "Mo1 and Mo2": "6 O at 1.71 to 2.34 Å [MoO₆ octahedron, uneven bonds, angles 64 to 107°]", "Se1 and Se2": "3 O at 1.66 to 1.75 Å [SeO₃ trigonal pyramid]", "O1 and O7": "1 Mo at 1.71 to 1.72 Å and 1 Ca at 2.35 to 2.40 Å", "O2 and O11": "1 Se at 1.66 Å and 2 Ca at 2.44 to 2.53 Å", "O3 and O10": "1 Se at 1.75 Å and 2 Mo at 2.16 to 2.34 Å", "O4": "2 Mo at 1.86 and 1.88 Å (176° apart)", "O5 and O9": "1 Mo at 1.71 Å", "O6 and O8": "1 Se at 1.74 to 1.75 Å, 1 Mo at 2.04 to 2.07 Å (Se–O–Mo 121 to 123°) and 1 Ca at 2.50 to 2.54 Å"}, "shortest_distances_of_other_pairs_Å": {"Mo–Mo": 3.73, "Ca–Mo": 3.83}, "lowest_mixture_of_other_formulas": [{"formula": "CaMoO3(SeO3)", "space_group": "P-1", "share_of_atoms": 0.562, "formation_energy_eV_per_atom": -2.139, "structure_is_by_analogy": true}, {"formula": "MoO3", "space_group": "P2_1/c", "share_of_atoms": 0.25, "formation_energy_eV_per_atom": -2.093, "structure_is_from": "the Materials Project"}, {"formula": "SeO2", "space_group": "P4_2/mbc", "share_of_atoms": 0.188, "formation_energy_eV_per_atom": -0.753, "structure_is_from": "the Materials Project"}], "energy_above_that_mixture_meV_per_atom": 2}, "notes_on_the_results": {"notes": ["Through its 8 O, Ca shares edges with 2 Ca and 2 Se, and corners with 4 Mo and 2 Se. Through its 6 O, each Mo shares an edge with 1 Mo, and corners with 2 Ca, 1 Mo (Mo–O–Mo 176°) and 3 Se. Through its 3 O, each Se shares an edge with 1 Ca, and corners with 1 Ca and 3 Mo.", "The strongest bonds, judged by their lengths, form layers, and the shortest contact between those is Se–O at 2.77 Å.", "The MoO₃ in the mixture lies 22 meV per atom below a measured form, which is in space group Pnma (COD 9014987).", "The relaxed crystal is itself among the listed phases, one built by analogy with a form of SrMo₂Se₂O₁₁.", "No moments survive from a start with parallel spins.", "The band gap is indirect, from a point near k = (−0.14, 0.24, 0.12) to the zone-boundary point k = (0.5, 0, −0.5). The least direct gap lies at a point near k = (−0.34, 0.21, 0.1). Here k is in the reciprocal axes of the conventional cell."]}, "run_times": {"relaxation_and_ground_state": ["The learned potential PET-MAD, first guess at the structure, which DFT may not use (32 atoms): 15 s on 4 vCPUs (AMD EPYC).", "r²SCAN+rVV10 single point (32 atoms, 3×3×3 k-mesh, spin-polarised): 10 s on 16 vCPUs (AMD EPYC).", "r²SCAN+rVV10 relaxation, 2 runs (32 atoms): 25 s (3×3×3 k-mesh, 9 steps) and 30 s (100 k-points, 2 steps) on 16 vCPUs (AMD EPYC).", "r²SCAN+rVV10 single point with band energies, 3 runs (32 atoms, 3×3×3 k-mesh): from 17 s (bands at 30 k-points) to 48 s (bands at 121 k-points) on 16 vCPUs (AMD EPYC), summing to 84 s.", "Together these used 41 vCPU-minutes."]}}